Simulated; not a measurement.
{"formula": "TmAgTe2", "space_group": "P-42_1m", "property": "phonon spectrum", "method": {"name": "harmonic phonons by finite displacements in r²SCAN+rVV10", "program": "Our DFT code for the forces and phonopy 4.13 for the interpolation, with our own scripts for the force constants and sums", "known_error": "In our tests of r²SCAN on insulators without moments, the highest optical frequency at Γ, without any longitudinal shift, was typically 1.3% from the measured one (91 crystals) and the entropy at 298 K 1.2% (62), with nine in ten within about 6 and 4%, but one soft polar mode was 30% too low."}, "notes": ["The force constants are from frozen waves at 6 distinct wavevectors, on a superlattice that is at least 9 Å across.", "The LO–TO splitting is from Born charges and ε∞ found by perturbation theory in our DFT code with r²SCAN.", "The optical frequencies at Γ are without the shift of the longitudinal modes.", "On a superlattice under 10 Å across the displacements may be off by 5% or more, since it has few of the long waves on which they rest.", "The sums over the modes are given whether or not the crystal survives to each temperature, and leave out anharmonicity and thermal expansion.", "The sums also lack the part of the 4f electrons that are held in the core.", "An instability between the calculated wavevectors could be missed, as could a weak one to a uniform strain.", "The Debye temperature is that of a Debye spectrum with the same mean frequency, and can lie far from the usual one, which rests on the sound waves.", "The dispersion's lines are in the reciprocal axes of the conventional cell, and run from Γ up to the wave that doubles the primitive cell. A point with * is interpolated, which is least sure for the lowest branches, and can make a real mode imaginary. At ζ = 0 the longitudinal modes have their shift for that direction. On a superlattice under 10 Å across, a low mode with * can be off by half or more, as one was in our test of HfVGe.", "Our tests of these vibrations against measurement had no crystal with a partly filled 4f shell in the core.", "The values leave out spin–orbit coupling.", "The remaining notes are on the crystal's structure and ground state.", "Tm is calculated as trivalent, with its 4f electrons held in the core, so their moment and levels are left out. Its PAW file is pslibrary's, regenerated with an added f projector that was set by agreement with VASP.", "Tm's empty 4f level may really lie below the conduction band, and narrow the gap.", "r²SCAN+rVV10 puts Cu's and Ag's filled d levels too high, so such a compound's gap is typically 0.6 to 1.1 eV too narrow, and can close.", "The ground state's values with spin–orbit coupling are our DFT code's without it, plus the changes that VASP finds in r²SCAN, since our DFT code can't add it with our PAW files that hold 4f electrons in the core."], "structure": {"cell": {"a": 7.041, "c": 4.57}, "sites": [["Ag", "2a", 0, 0, 0], ["Tm", "2c", 0, 0.5, 0.1973], ["Te", "4e", 0.2023, 0.7023, 0.7096]], "relaxed_in": "r²SCAN+rVV10", "starting_structure": "a calculated one from the Materials Project"}, "values": {"has_imaginary_modes": false, "highest_frequency_cm-1": 167, "optical_frequencies_at_gamma_cm-1": [38, 38, 40, 57, 69, 69, 77, 89, 103, 103, 116, 116, 116, 117, 128, 128, 130, 133, 144, 144, 154], "highest_longitudinal_frequency_at_gamma_cm-1": 167, "frequencies_at_zone_boundary_cm-1": {"A": [33, 33, 35, 35, 64, 64, 68, 68, 75, 75, 82, 82, 100, 100, 119, 119, 129, 129, 129, 129, 143, 143, 151, 151], "X": [35, 35, 37, 37, 54, 54, 70, 70, 75, 75, 77, 77, 108, 108, 116, 116, 125, 125, 131, 131, 138, 138, 165, 165], "M": [35, 35, 35, 35, 39, 39, 56, 56, 84, 84, 97, 97, 109, 109, 122, 122, 128, 128, 128, 128, 140, 140, 149, 149], "R": [36, 36, 41, 41, 52, 52, 57, 57, 74, 74, 99, 99, 111, 111, 116, 116, 124, 124, 136, 136, 138, 138, 151, 151], "Z": [36, 36, 44, 44, 44, 67, 71, 71, 81, 81, 82, 91, 100, 111, 121, 121, 123, 129, 129, 133, 143, 143, 143, 155]}, "dispersion_cm-1": {"(ζ, 0, 0)": {"ζ = 0": [0, 0, 0, 38, 40, 41, 57, 69, 69, 77, 89, 103, 103, 116, 116, 117, 127, 128, 128, 130, 133, 144, 154, 167], "ζ = 1/8*": [10, 14, 18, 40, 40, 42, 56, 68, 70, 78, 90, 102, 102, 114, 116, 119, 126, 127, 128, 131, 134, 142, 156, 167], "ζ = 1/4*": [20, 25, 32, 40, 46, 48, 54, 66, 71, 78, 90, 97, 100, 112, 116, 121, 122, 126, 128, 132, 136, 140, 160, 167], "ζ = 3/8*": [29, 32, 38, 39, 51, 54, 62, 64, 73, 77, 82, 89, 104, 110, 115, 119, 123, 126, 129, 132, 137, 139, 163, 166], "ζ = 1/2": [35, 35, 37, 37, 54, 54, 70, 70, 75, 75, 77, 77, 108, 108, 116, 116, 125, 125, 131, 131, 138, 138, 165, 165]}, "(ζ, ζ, 0)": {"ζ = 0": [0, 0, 0, 38, 40, 41, 57, 69, 69, 77, 89, 103, 103, 116, 116, 117, 127, 128, 128, 130, 133, 144, 154, 167], "ζ = 1/8*": [13, 15, 27, 39, 41, 46, 55, 66, 71, 78, 92, 96, 104, 114, 118, 118, 124, 126, 129, 131, 135, 143, 155, 167], "ζ = 1/4*": [23, 28, 38, 40, 42, 51, 60, 67, 73, 77, 82, 96, 107, 114, 118, 119, 120, 126, 130, 131, 136, 142, 154, 165], "ζ = 3/8*": [30, 35, 36, 40, 40, 47, 57, 57, 80, 83, 89, 97, 109, 112, 118, 121, 123, 128, 129, 130, 138, 141, 151, 157], "ζ = 1/2": [35, 35, 35, 35, 39, 39, 56, 56, 84, 84, 97, 97, 109, 109, 122, 122, 128, 128, 128, 128, 140, 140, 149, 149]}, "(0, 0, ζ)": {"ζ = 0": [0, 0, 0, 38, 38, 41, 57, 69, 69, 77, 89, 103, 103, 116, 116, 116, 128, 128, 130, 133, 144, 144, 148, 163], "ζ = 1/8*": [16, 16, 29, 38, 38, 41, 61, 70, 70, 78, 90, 100, 100, 116, 117, 117, 129, 129, 130, 132, 143, 143, 147, 162], "ζ = 1/4*": [30, 30, 38, 38, 42, 52, 70, 70, 70, 80, 93, 93, 93, 114, 118, 118, 128, 129, 129, 131, 143, 143, 145, 160], "ζ = 3/8*": [36, 36, 41, 41, 43, 64, 71, 71, 82, 84, 85, 85, 97, 112, 120, 120, 125, 130, 130, 132, 143, 143, 144, 157], "ζ = 1/2": [36, 36, 44, 44, 44, 67, 71, 71, 81, 81, 82, 91, 100, 111, 121, 121, 123, 129, 129, 133, 143, 143, 143, 155]}}, "density_of_states": {"bin_width_cm-1": 10, "percent_of_modes": [0, 0, 1, 11, 8, 6, 7, 7, 5, 5, 5, 11, 11, 10, 6, 5, 1]}, "mean_frequency_cm-1": 94, "mean_frequency_by_element_cm-1": {"Ag": 71, "Tm": 91, "Te": 108}, "debye_temperature_of_the_mean_frequency_K": 181, "widest_gap_cm-1": 0, "zero_point_energy_meV_per_atom": 17.5, "vibrational_free_energy_meV_per_atom": {"50 K": 16, "100 K": 7, "200 K": -25, "298 K": -69, "600 K": -248, "1000 K": -546}, "vibrational_entropy_J_per_K_mol_atoms": {"50 K": 9.8, "100 K": 22.3, "200 K": 38.0, "298 K": 47.7, "600 K": 64.9, "1000 K": 77.6}, "isochoric_heat_capacity_J_per_K_mol_atoms": {"50 K": 14.2, "100 K": 21.1, "200 K": 23.9, "298 K": 24.4, "600 K": 24.8, "1000 K": 24.9}, "isochoric_specific_heat_at_298_K_J_per_g_K": 0.184, "mean_on_site_force_constant_N_per_m": {"Ag": 38, "Tm": 97, "Te": 98}, "rms_displacement_along_one_axis_at_298_K_Å": {"Ag": 0.156, "Tm": 0.105, "Te": 0.107}, "rms_displacement_along_one_axis_at_0_K_Å": {"Ag": 0.052, "Tm": 0.037, "Te": 0.039}, "rms_displacement_by_axis_at_298_K_Å": {"Ag": {"c": 0.157, "perpendicular to c": 0.155}, "Tm": {"c": 0.104, "perpendicular to c": 0.106}, "Te": {"c": 0.105, "perpendicular to c": 0.108}}}, "ground_state": {"method": "r²SCAN+rVV10", "program": "our DFT code", "energy_above_hull_meV_per_atom": 0, "magnetic_order_without_4f_moments": "none"}, "notes_on_the_results": {"notes": ["The zone's boundary is listed only where a wave doubles the cell. The softest mode there has 43% of its kinetic energy on Te, 33% on Tm and 24% on Ag.", "The spectrum has no gap wider than 6 cm⁻¹."]}, "run_times": {"this_property": ["Our DFT code, r²SCAN+rVV10 single point (8 atoms, 128 k-points): 16 s on 4 vCPUs (AMD EPYC).", "Our DFT code, r²SCAN+rVV10 single point, 33 runs: from 10 s (8 atoms, 128 k-points) to 29 s (16 atoms, 64 k-points) on 16 vCPUs (AMD EPYC), summing to 12 min.", "Our DFT code, r²SCAN DFPT permittivity and Born charges with their ground state (8 atoms, 175 k-points, 1,400-point k-mesh for the field's response in a reduced basis): 2.9 min on 16 vCPUs (AMD EPYC).", "phonopy, phonon spectrum and thermal properties from given force constants (8 atoms): 2 s on 4 vCPUs (AMD EPYC).", "phonopy, phonon density of states from given force constants (8 atoms): 1 s on 4 vCPUs (AMD EPYC).", "phonopy, phonon dispersion from given force constants (8 atoms): 2 s on 4 vCPUs (AMD EPYC).", "Together these used 3.9 vCPU-hours."]}}